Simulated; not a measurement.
{"formula": "W", "space_group": "Im-3m", "property": "the elastic constants, and the bulk, shear and Young's moduli", "method": {"name": "small strains, starting from the crystal as relaxed in r²SCAN", "program": "VASP 6.6.1", "run_in": "r²SCAN", "as_run": ["VASP strained the relaxed crystal, in r²SCAN."], "in_general": "The cell is strained slightly along each independent direction, its atoms are relaxed, and the elastic constants are read from the stresses, in the ground state's own method and magnetic order. The moduli are Hill's means for a dense polycrystal at 0 K. They say how a perfect crystal gives at first, and nothing of when it yields or breaks. Our DFT code, VASP or ABINIT gives the forces and stresses, and our own scripts fit the constants to them. Outside our DFT code they also relax the atoms, and they correct VASP's stress for its cutoff."}, "notes": ["VASP strained the relaxed crystal, in r²SCAN."], "structure": {"cell": {"a": 3.167}, "sites": [["W", "2a", 0, 0, 0]], "relaxed_in": "r²SCAN", "starting_structure": "a measured one from the Crystallography Open Database"}, "values": {"bulk_modulus_in_GPa": 325, "shear_modulus_in_GPa": 163, "Young's_modulus_in_GPa": 419}, "notes_on_the_results": {"notes": ["Elastic constants in GPa (atoms relaxed under strains of about 2%): C₁₁ = 561, C₁₂ = 207, C₄₄ = 155.", "A polycrystal, by Hill's mean: bulk modulus 325 GPa, shear modulus 163 GPa, Young's modulus 419 GPa, Poisson's ratio 0.28."]}, "run_times": {"this_calculation": ["The learned potential PET-OMat, finite-difference Hessian to precondition DFT's relaxation, 2 runs (1 atom): 1 s each on 4 vCPUs (AMD EPYC).", "VASP, r²SCAN relaxation in a fixed cell for the elastic constants, 2 runs (1 atom, 30×30×30 k-mesh, 1 step): 2.1 to 2.6 min each on 16 vCPUs.", "Together these used 76 vCPU-minutes."]}}